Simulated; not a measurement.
{"formula": "ZnCo2S4", "space_group": "Fd-3m", "property": "electric field gradients and quadrupole couplings", "method": {"name": "r²SCAN", "program": "dft", "known_error": "In our tests on 74 crystals, 83 quadrupole couplings of various elements lay typically 10% from the measured ones, and within 25% four times in five, though small ones can be far off."}, "notes": ["The gradients are for atoms at rest. Vzz is the tensor's principal value of largest size. A coupling is the size of eQVzz/h, for the isotope's tabulated quadrupole moment Q (Stone, IAEA, INDC(NDS)-0833, 2021)."], "values": {"sites": {"Zn": {"Vzz_1e21_V_per_m2": 0.0}, "Co": {"Vzz_1e21_V_per_m2": -2.55, "asymmetry": 0.0, "Vzz_axis": "along ⟨111⟩", "isotope": "59Co", "quadrupole_coupling_size_MHz": 25.9, "highest_NQR_line_MHz": 5.56}, "S": {"Vzz_1e21_V_per_m2": 1.38, "asymmetry": 0.0, "isotope": "33S", "quadrupole_coupling_size_MHz": 2.32, "highest_NQR_line_MHz": 1.16}}}, "structure": {"origin_choice": 2, "cell": {"a": 9.582}, "sites": [["Zn", "8a", 0.125, 0.125, 0.125], ["Co", "16d", 0.5, 0.5, 0.5], ["S", "32e", 0.2647, 0.2647, 0.2647]], "relaxed_in": "r²SCAN", "starting_structure": "a calculated one from the Materials Project"}, "ground_state": {"method": "r²SCAN", "program": "dft", "energy_above_hull_meV_per_atom": 5, "magnetic_order": "none"}, "notes_on_the_results": {"notes": ["Among the atoms of Co, Vzz lies along 4 different directions.", "By Löwdin's projections, Co's d orbitals hold 7.73 electrons, and dxy + dx²−y² − (dxz + dyz)/2 − dz² is −0.02, with z along the axis of Vzz. These counts move charge from anions to cations, so they compare only between sites with like neighbours, and to about 0.03 electron. A positive imbalance makes Vzz more positive, but uneven p orbitals, which aren't counted, often outweigh it.", "The remaining notes are on the crystal's structure and ground state.", "At its size, the gap in r²SCAN is typically 20 to 40% too narrow, by our tests, and can be under half the real one."]}, "run_times": {"this_property": ["r²SCAN single point with electric field gradients (14 atoms, 6×6×6 k-mesh): 12 s on 4 vCPUs (AMD EPYC).", "r²SCAN single point (14 atoms, 6×6×6 k-mesh): 11 s on 4 vCPUs (AMD EPYC).", "Together these used 92 vCPU-seconds."]}}